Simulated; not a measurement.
{"formula": "Na2YWO4(PO4)", "space_group": "Ibca", "property": "Bader charges", "method": {"name": "r²SCAN, with Bader's analysis of the density", "program": "our DFT code", "known_error": "In our tests on over 100 crystals, our DFT code's and VASP's mean charges of an element differed by 0.01 e in the median, and by about 0.3 e at most, in perchlorates, where our DFT code's match a calculation with all the electrons."}, "notes": ["Sites are numbered by element in the order of the structure's list, and are given only where an element's atoms differ by 0.05 e or more.", "A Bader charge is not an oxidation state: in a salt it's usually smaller, and in an alloy it also counts how the atoms share the space.", "Our own script averages the atoms' charges, and gives any maximum of the density on a bond between two like atoms of a non-metal or metalloid to those atoms.", "The values leave out spin–orbit coupling.", "The remaining notes are on the crystal's structure and ground state.", "In a wide-gap oxide of Ti, V, Nb, Ta, Mo or W, the gap in r²SCAN is typically 0 to 15% below the measured edge of absorption, by our tests."], "values": {"mean_charges_e": {"Na": 0.91, "Y": 2.32, "W": 2.94, "P": 3.88, "O": -1.37}, "charges_of_unlike_sites_e": {"O1": -1.14, "O2": -1.57, "O3": -1.18, "O4": -1.58}, "mean_basin_volumes_Å3": {"Na": 9.9, "Y": 11.7, "W": 11.8, "P": 2.7, "O": 17.5}}, "structure": {"cell": {"a": 6.891, "b": 12.118, "c": 17.95}, "sites": [["Na", "16f", 0.0068, 0.0506, 0.1545], ["Y", "8d", 0.25, 0.3215, 0], ["W", "8e", 0, 0.25, 0.3213], ["P", "8d", 0.25, 0.0686, 0], ["O", "16f", 0.0399, 0.1298, 0.7675], ["O", "16f", 0.075, 0.1476, 0.0071], ["O", "16f", 0.2095, 0.2266, 0.3782], ["O", "16f", 0.2392, 0.0069, 0.5685]], "relaxed_in": "r²SCAN", "starting_structure": "a calculated one from the Materials Project"}, "ground_state": {"method": "r²SCAN", "program": "our DFT code", "energy_above_hull_meV_per_atom": 24, "magnetic_order": "none"}, "run_times": {"this_property": ["Our DFT code, r²SCAN single point with Bader charges (52 atoms, 72 k-points): 35 s on 16 vCPUs (AMD EPYC)."]}}